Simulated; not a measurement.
{"property": "adsorption energy", "adsorbate": "SiMe3(NMe2)", "adsorbate_name": "(dimethylamino)trimethylsilane", "adsorbate_formula": "C5H15NSi", "surface": "Ru(0001), with a full layer of H in fcc hollows", "series": ["Adsorption of trimethylsilyl compounds, Me3SiX, on Ru(0001), with a full layer of H in fcc hollows, changing the group X", "Adsorption of SiMe3(NMe2) on Ru(0001), changing how the surface is ended"], "definition": "The energy of the slab with one adsorbate, less those of the relaxed clean slab and the free adsorbate, so that a negative one means binding. It has no zero-point, thermal or spin–orbit term.", "method": "Plane-wave PAW DFT, with a dipole correction and Gaussian smearing of 0.2 eV, extrapolated to none. r²SCAN+rVV10 relaxed the slabs at a cutoff of 570 eV with a shifted 2×2 mesh, and their energies are single points with a shifted 3×3 mesh. rev-vdW-DF2 and vdW-DF2 each relaxed the lowest structure and its references again, with no search of its own (so a looser form may be lower in it) and with the slab scaled to its own lattice, at 510 eV (570 for vdW-DF2). The free adsorbate is in a box, at Γ with 0.01 eV of smearing, relaxed from a conformer that the learned potential OrbMol chose. The DFT code's cutoffs are the middle of a smooth edge, and its single points have its search for lower electronic states. The slab's runs have no spin.", "slab": "The slab was cut from the bulk crystal, with 4 atomic layers. The lowest 2 are held at the bulk's places. Its cell has 64 Ru and 16 H, and one adsorbate on one side, which is 0.99 per nm².", "search": "The learned potential PET-MAD with D3 and another learned potential proposed poses from 240 starts and 48 further moves. DFT took a few steps in 10 trials, and went on to relax 4. The search was for the whole molecule, and didn't look for its reactions, whose products may lie much lower. Starts were put in contact, so a barrier may lie between the gas and a structure here.", "known_errors": "This sort of face wasn't checked against measurements. On others r²SCAN+rVV10 mostly bound small adsorbates too strongly, with mean errors of 23% for atoms, radicals and CO on bare metals, 31% for other molecules there and 41% on bare conducting compounds. Against the RPA on its own structures, on Cu, Ru, Mo and TiN, r²SCAN+rVV10 bound molecules more strongly by 0.42 eV on average (44%, in 38 cases), and atoms and radicals by 0.45 eV (12%, in 17). rev-vdW-DF2 did so by 21% and 13%. In 70 random cases, two searches that were at least as thorough as this one differed by over 0.05 eV in five (by up to 1.2 eV, or about 50%), and in a sixth only one of them found a minimum with the molecule whole. So a lower structure is missed in a few per cent or more. In 25 cases, 1.3 to 2 times the area moved the energy by 0.02 eV on average (1%), and 0.19 at most. On ten metallic faces two more held layers moved CO's and O's energies by 0.06 eV on average (2%), and by 0.13 at most.", "adsorption_energy_eV": {"r²SCAN+rVV10": -0.71, "rev-vdW-DF2": -0.62, "vdW-DF2": -0.58}, "agreement": "The 3 functionals agree on the sign. They span 0.13 eV, or 18% of r²SCAN+rVV10's value.", "log10_of_the_desorption_rate_per_s": {"about": "Only an estimate, which takes the binding energy for the barrier. Its prefactor of 1e16 per second is assumed, and could be off by two or three powers of ten. Each 0.1 eV of error in the energy is about another, and r²SCAN+rVV10 mostly binds too strongly, so the true rate is probably higher, and may lie outside the range. A reaction may come first.", "150 °C": {"r²SCAN+rVV10": 8, "range_over_the_functionals": [8, 9]}, "300 °C": {"r²SCAN+rVV10": 10, "range_over_the_functionals": [10, 11]}}, "in_r²SCAN+rVV10": {"geometry": {"about": "A bond here is a distance within 0.4 Å of the sum of two covalent radii, or 0.3 Å with H.", "binding": "No atom of it is within bonding distance of the surface, and it has no ordinary hydrogen bond.", "pair_that_comes_nearest_to_a_bond_ang": {"adsorbate H to surface Ru": 2.95}, "height_of_its_lowest_N_over_the_outermost_Ru_ang": 3.63, "its_most_changed_bonds_free_and_adsorbed_ang": {"Si–N": [[1.735, 1.757]]}, "largest_move_in_the_slab_but_for_H_ang": {"Ru": 0.01}, "shortest_distance_to_its_periodic_images_ang": 5.24}, "parts_of_the_energy_eV": {"straining_the_slab": 0.0, "straining_the_adsorbate": 0.02, "between_its_periodic_images_without_the_slab": -0.01, "joining_the_two_in_those_shapes": -0.72}, "rVV10's_term_within_the_whole_eV": -0.54, "bader_charges_e": {"net_on_the_adsorbate's_atoms": 0.04}, "dipole_of_the_free_adsorbate_debye": 0.21, "work_function_clean_and_covered_eV": [5.08, 4.55], "d_band_centre_of_the_clean_site_from_the_fermi_level_eV": {"Ru": -1.82}, "structure": {"about": "In Å, from the slab's nearest atom, with z along the outward normal.", "cell_ang": [[10.788, 0.0, 0.0], [-5.394, 9.343, 0.0], [0.0, 0.0, 28.0]], "adsorbate": ["Si 0.01 -2.75 3.47", "C -1.52 -3.71 3.00", "H -1.58 -3.86 1.92", "H -1.48 -4.70 3.47", "H -2.44 -3.23 3.33", "C 1.55 -3.69 3.02", "H 1.50 -4.70 3.45", "H 2.46 -3.22 3.40", "H 1.66 -3.80 1.94", "C -0.01 -2.45 5.32", "H 0.87 -1.88 5.64", "H 0.00 -3.39 5.87", "H -0.90 -1.90 5.63", "C -1.19 -0.40 2.74", "N 0.01 -1.22 2.61", "C 1.21 -0.40 2.73", "H -2.08 -1.00 2.55", "H -1.17 0.41 2.00", "H -1.28 0.07 3.73", "H 2.10 -1.00 2.54", "H 1.30 0.07 3.72", "H 1.19 0.41 1.99"], "nearest_atoms_of_the_slab": ["H 0.00 0.00 0.00", "H -2.71 -4.69 0.01", "H 2.71 -4.69 0.01", "H 1.37 -2.34 0.02", "H -1.37 -2.34 0.02", "H 2.70 -0.01 0.01", "H -2.70 -0.01 0.01", "H 0.00 -4.68 0.01", "H 1.35 2.33 0.02", "H -1.35 2.33 0.02", "Ru -1.35 -3.90 -1.02", "Ru 1.35 -3.90 -1.02", "Ru 1.35 0.77 -1.02", "Ru -1.35 0.77 -1.02", "H 4.04 -2.35 0.02", "H -4.04 -2.34 0.02", "Ru 0.00 -1.56 -1.00", "Ru 2.69 -1.57 -1.02", "Ru -2.70 -1.57 -1.02", "H -1.35 -7.01 0.02", "H 1.35 -7.01 0.02", "Ru 4.04 -3.90 -1.02", "Ru -4.05 -3.90 -1.02"]}}, "as_the_other_functionals_relaxed_it": {"rev-vdW-DF2": {"lattice_longer_by_percent": 0.5, "distance_from_its_H_to_Ru_ang": 3.0}, "vdW-DF2": {"lattice_longer_by_percent": 3.6, "distance_from_its_H_to_Ru_ang": 3.13}}, "orbital_levels_from_the_vacuum_eV": {"about": "An empty level within 1.2 eV of the vacuum is left out.", "r²SCAN+rVV10": {"free_adsorbate": {"highest_filled": -4.97}}}, "runs_below": "They are those on the slab with its adsorbate, and any that ran out of memory. The references' had like inputs, and are left out with their warnings. The first steps were stopped after six on purpose, which the DFT code can call a failure.", "run_times": ["relaxations with a learned potential, and not DFT (102 atoms): 35 s on one shared H100.", "search for poses with the learned potential PET-MAD-S 1.6.0 and D3 (102 atoms): 1,602 s on 16 vCPUs (AMD EPYC).", "r²SCAN+rVV10 first steps from several poses in the DFT code, 3 runs (102 atoms): 929 to 1,096 s each on 8 vCPUs (AMD EPYC).", "r²SCAN+rVV10 relaxation, 4 runs (102 atoms): 92 to 647 s each on 8 vCPUs (AMD EPYC).", "r²SCAN+rVV10 single point, 2 runs (102 atoms): 337 to 462 s each on 8 vCPUs (AMD EPYC).", "rev-vdW-DF2 relaxation (102 atoms): 498 s on 8 vCPUs (AMD EPYC).", "rev-vdW-DF2 single point (102 atoms): 123 s on 8 vCPUs (AMD EPYC).", "vdW-DF2 relaxation (102 atoms): 330 s on 8 vCPUs (AMD EPYC).", "vdW-DF2 single point (102 atoms): 126 s on 8 vCPUs (AMD EPYC)."]}